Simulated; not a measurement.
{"material": "amorphous SiO₂/largely crystalline HfO₂ with an oxide layer of 75% Ag and 25% Mg", "family": "dipole layers between amorphous silica and largely crystalline hafnia", "design": {"dopant": "Mg", "codopant": "Ag", "share": 75}, "added_cations_1e14_per_cm2": {"Ag": 5.44, "Mg": 1.81}, "method": "Learned potentials made this structure. NEP89 quenched the two films, and PET-MAD relaxed them, and then, with every mass set to 25 u, melted the middle of the stack at 5000 K, held it at 3200 K for 4.5 ps, cooled it to 1400 K in 9 ps and then to 100 K, and relaxed it. r²SCAN at 500 eV (PAW, Γ point, dipole correction) then relaxed it for up to 12 steps, towards 0.12 eV/Å. Atoms tagged 0 stayed where the potentials put them, and those tagged 2 moved as one body. The undoped stacks' and crystalline oxides' values were calculated beforehand in the DFT code, with the same PAW files. A threshold shift is the vacuum step of a blank, which is the same stack with a layer of HfO₂, less this stack's.", "check_against_measurements": "This method missed its check: for six elements, differences between mean shifts were 0.32 V off, where 0.25 was allowed and predicting no change gives 0.44. That supports a large change's direction, and not its size. The other quantities are unchecked. No measured shift was compared for Ag.", "limits": "There is no silicon channel, gate metal or fixed charge, and the layer was put at the interface by hand. The potentials have no explicit long-range electrostatics. PET-MAD's energies favour large dipoles more than r²SCAN's do, so it probably exaggerates differences between layers. The slab's free faces can set its gap. The melt's height is fixed by an assumed volume for each oxide, which the added thickness mostly repeats.", "note": "This is one small glass. Its step scatters from glass to glass by 0.6 to 1.2 V, depending on the layer, so only the mean of many is a prediction. A state's shares are as the DFT code divides it among the atoms, and another division would give other shares.", "zero_of_the_shifts": "The blank only adds HfO₂ to HfO₂, which should shift nothing, yet its vacuum step lies 0.26 ± 0.05 V from that of the stack with no layer, for an unknown cause. So the zero of these shifts is unsure by about that much, and those from the blank were mostly more negative than the measured ones.", "threshold_shift_of_all_cells_V": {"mean": -0.831, "standard_error": 0.078, "cells": 123, "mean_from_the_stack_with_no_layer": -0.569}, "r2SCAN": {"vacuum_step_hafnia_less_silica_eV": 0.705, "slab_gap_eV": 2.364, "highest_filled_state_shares": {"Si": 0.01, "O": 0.45, "Hf": 0.03, "Ag": 0.51, "Mg": 0.0}, "lowest_empty_state_shares": {"Si": 0.0, "O": 0.36, "Hf": 0.07, "Ag": 0.56, "Mg": 0.0}, "threshold_shift_V": -2.538, "largest_force_left_eV_per_angstrom": 0.075, "dopants": {"Ag": {"effective_coordination_number": 3.05, "oxygen_bond_angstrom": 2.298, "share_of_its_oxygens_on_Si": 0.44, "share_of_its_oxygens_on_Hf": 0.72}, "Mg": {"effective_coordination_number": 4.08, "oxygen_bond_angstrom": 2.02, "share_of_its_oxygens_on_Si": 0.44, "share_of_its_oxygens_on_Hf": 0.67}}, "Si_O_Si_bridges": 40, "oxygens_on_one_Si": 16, "O_O_bonds": 0}, "structure_from_the_learned_potentials": {"cell_angstrom": [10.5, 10.5, 29.0], "elements": "Si O O O O Si O Si O O O O O O O O Si O O O O Si Si O Si Si Si Si O O O O O O O O O Si O O O Si Si O O O Si O Si Si Si Si O O Si O O O O O O O Si Si O O Si Si O Si O O Hf O O O Hf O O Hf O Hf Hf Hf O O O Hf Hf Hf O O O O O O O O O O O Hf O Hf Hf O O O Hf Hf O Hf O Hf O O O O O Hf Hf O O O O O Hf O O O O Hf Hf O Hf O O O O O O O Hf Hf O Ag Ag O O Mg Ag Ag Ag O Ag Mg O", "tags": "1111100110011010000000000111011101111111110010011001101101101011000000012121111111212112121212121221222211211111112122222122211122122111222212221111111111111", "positions_angstrom": [[2.585, 9.642, 11.247], [5.873, 3.741, 10.962], [7.007, 10.074, 13.285], [2.292, 8.091, 10.945], [4.068, 10.1, 10.828], [8.188, 0.898, 7.142], [1.486, 5.811, 5.493], [4.853, 2.826, 11.826], [10.451, 6.987, 11.321], [5.612, 6.841, 7.49], [10.018, 4.666, 8.752], [8.421, 3.566, 10.427], [8.999, 5.999, 14.602], [2.063, 1.444, 8.113], [8.981, 9.104, 10.567], [3.98, 1.221, 6.164], [5.26, 0.381, 6.735], [0.76, 6.857, 7.808], [5.217, 0.581, 8.336], [10.128, 4.132, 6.246], [8.543, 2.496, 7.469], [6.962, 6.324, 8.288], [1.515, 7.2, 6.402], [6.756, 0.891, 6.33], [4.861, 9.972, 9.444], [1.558, 6.698, 11.299], [9.305, 2.264, 10.862], [7.264, 1.107, 12.873], [9.312, 0.175, 6.168], [3.834, 2.143, 10.794], [7.593, 5.168, 12.405], [2.158, 6.004, 12.586], [3.102, 7.544, 6.616], [2.361, 10.013, 12.788], [5.822, 1.805, 12.65], [3.972, 3.81, 12.76], [6.321, 9.443, 10.087], [1.108, 9.764, 13.808], [1.568, 10.495, 10.332], [10.257, 1.64, 9.645], [6.852, 5.645, 9.751], [6.962, 2.773, 17.656], [1.259, 4.335, 6.206], [4.125, 8.691, 8.751], [1.713, 5.664, 10.016], [7.865, 5.227, 7.423], [2.407, 1.551, 6.483], [10.415, 9.075, 12.887], [7.873, 6.349, 13.52], [0.943, 5.465, 8.629], [9.067, 4.085, 7.501], [7.801, 9.156, 9.452], [8.146, 1.871, 14.03], [0.387, 9.993, 8.032], [9.556, 8.239, 11.815], [0.405, 3.313, 15.509], [1.448, 0.438, 5.787], [8.233, 1.217, 11.51], [8.139, 3.891, 17.561], [7.754, 7.709, 8.721], [10.294, 2.76, 12.085], [8.077, 10.421, 8.487], [7.223, 4.575, 10.919], [4.961, 3.778, 15.924], [0.643, 8.482, 5.85], [5.111, 9.277, 6.411], [0.287, 9.986, 6.409], [4.492, 8.036, 7.294], [2.027, 2.975, 5.749], [0.948, 0.635, 9.033], [1.867, 4.512, 7.709], [1.587, 9.024, 15.11], [8.308, 9.654, 21.969], [2.068, 7.914, 18.202], [4.427, 9.647, 23.455], [9.569, 8.742, 16.474], [4.51, 4.539, 19.219], [5.367, 4.824, 14.743], [9.928, 6.357, 18.369], [9.559, 6.825, 16.411], [1.059, 6.3, 16.386], [5.574, 6.613, 16.063], [0.473, 0.892, 23.066], [7.198, 7.587, 19.111], [7.193, 0.905, 21.685], [0.488, 3.99, 18.445], [8.124, 9.543, 19.761], [5.724, 0.9, 23.079], [10.043, 2.364, 14.054], [3.065, 6.138, 21.974], [3.024, 9.629, 19.901], [1.618, 9.64, 23.493], [4.833, 0.764, 18.402], [4.427, 6.141, 23.456], [8.122, 6.025, 19.937], [1.62, 6.137, 23.493], [0.478, 0.706, 14.224], [6.872, 6.153, 23.507], [1.622, 2.638, 23.492], [3.03, 6.14, 19.847], [4.477, 4.397, 21.491], [0.475, 7.89, 23.07], [4.473, 0.895, 21.494], [0.474, 4.39, 23.069], [1.762, 3.176, 16.927], [2.862, 4.603, 17.892], [4.43, 2.649, 23.448], [5.975, 3.13, 18.944], [9.162, 4.364, 19.217], [4.072, 5.819, 13.269], [4.439, 7.808, 17.211], [3.14, 0.978, 19.178], [3.491, 3.117, 15.865], [3.989, 7.923, 19.175], [9.72, 0.904, 21.482], [5.182, 4.91, 17.155], [9.724, 7.898, 21.486], [4.477, 7.889, 21.497], [9.677, 9.653, 23.44], [5.724, 4.4, 23.081], [8.31, 6.153, 21.974], [5.76, 9.06, 19.311], [7.195, 7.901, 21.689], [6.873, 2.651, 23.501], [6.87, 9.651, 23.498], [7.393, 7.1, 17.161], [6.53, 0.452, 19.432], [1.757, 1.314, 17.741], [1.946, 0.89, 21.678], [9.679, 6.148, 23.447], [8.514, 2.639, 19.931], [8.308, 2.654, 21.97], [3.063, 9.641, 21.976], [3.285, 2.821, 19.859], [1.439, 5.981, 18.357], [3.877, 6.918, 14.92], [9.722, 4.402, 21.485], [1.951, 7.888, 21.684], [7.195, 4.407, 21.69], [1.947, 4.389, 21.679], [5.523, 6.411, 19.337], [9.681, 2.65, 23.442], [5.726, 7.897, 23.083], [3.063, 2.641, 21.971], [5.018, 6.998, 12.134], [1.96, 3.081, 11.936], [0.237, 8.648, 19.534], [7.498, 1.227, 17.898], [6.112, 2.692, 16.26], [6.223, 8.413, 12.613], [3.214, 3.455, 9.281], [0.568, 10.147, 17.003], [9.852, 0.9, 19.151], [8.211, 7.626, 12.494], [8.214, 9.579, 15.06], [2.569, 7.731, 16.123], [6.65, 7.097, 14.312]]}, "structure_after_r2SCAN": {"cell_angstrom": [10.5, 10.5, 29.0], "elements": "Si O O O O Si O Si O O O O O O O O Si O O O O Si Si O Si Si Si Si O O O O O O O O O Si O O O Si Si O O O Si O Si Si Si Si O O Si O O O O O O O Si Si O O Si Si O Si O O Hf O O O Hf O O Hf O Hf Hf Hf O O O Hf Hf Hf O O O O O O O O O O O Hf O Hf Hf O O O Hf Hf O Hf O Hf O O O O O Hf Hf O O O O O Hf O O O O Hf Hf O Hf O O O O O O O Hf Hf O Ag Ag O O Mg Ag Ag Ag O Ag Mg O", "tags": "1111100110011010000000000111011101111111110010011001101101101011000000012121111111212112121212121221222211211111112122222122211122122111222212221111111111111", "positions_angstrom": [[2.556, 9.599, 11.238], [5.807, 3.598, 10.77], [6.913, 9.945, 13.103], [2.21, 8.062, 10.92], [4.069, 9.997, 10.852], [8.188, 0.898, 7.142], [1.486, 5.811, 5.493], [4.77, 2.691, 11.632], [10.382, 6.889, 11.216], [5.612, 6.841, 7.49], [10.018, 4.666, 8.752], [8.361, 3.507, 10.302], [8.818, 5.84, 14.492], [2.063, 1.444, 8.113], [8.967, 9.075, 10.561], [3.98, 1.221, 6.164], [5.26, 0.381, 6.735], [0.76, 6.857, 7.808], [5.217, 0.581, 8.336], [10.128, 4.132, 6.246], [8.543, 2.496, 7.469], [6.962, 6.324, 8.288], [1.515, 7.2, 6.402], [6.756, 0.891, 6.33], [4.861, 9.972, 9.444], [1.498, 6.66, 11.27], [9.235, 2.216, 10.783], [7.146, 0.991, 12.74], [9.312, 0.175, 6.168], [3.782, 1.99, 10.588], [7.448, 5.014, 12.318], [2.051, 5.935, 12.556], [3.102, 7.544, 6.616], [2.272, 9.959, 12.769], [5.709, 1.68, 12.487], [3.872, 3.701, 12.528], [6.317, 9.434, 10.066], [1.003, 9.668, 13.761], [1.577, 10.486, 10.317], [10.237, 1.62, 9.602], [6.799, 5.616, 9.72], [6.685, 2.571, 17.496], [1.259, 4.335, 6.206], [4.125, 8.691, 8.751], [1.744, 5.642, 9.991], [7.865, 5.227, 7.423], [2.407, 1.551, 6.483], [10.344, 8.904, 12.86], [7.717, 6.218, 13.408], [0.943, 5.465, 8.629], [9.067, 4.085, 7.501], [7.8, 9.155, 9.447], [7.967, 1.749, 13.936], [0.387, 9.993, 8.032], [9.48, 8.116, 11.765], [0.177, 3.22, 15.372], [1.448, 0.438, 5.787], [8.156, 1.165, 11.405], [7.866, 3.687, 17.407], [7.754, 7.709, 8.721], [10.203, 2.719, 12.015], [8.077, 10.421, 8.487], [7.134, 4.469, 10.815], [4.734, 3.631, 15.746], [0.643, 8.482, 5.85], [5.111, 9.277, 6.411], [0.287, 9.986, 6.409], [4.492, 8.036, 7.294], [2.027, 2.975, 5.749], [0.948, 0.635, 9.033], [1.867, 4.512, 7.709], [1.471, 8.939, 15.064], [7.993, 9.441, 21.794], [1.854, 7.701, 18.02], [4.112, 9.434, 23.28], [9.38, 8.582, 16.321], [4.234, 4.339, 19.07], [5.217, 4.666, 14.578], [9.7, 6.158, 18.24], [9.339, 6.67, 16.305], [0.817, 6.138, 16.225], [5.402, 6.455, 15.957], [0.159, 0.679, 22.891], [6.911, 7.398, 19.01], [6.878, 0.692, 21.511], [0.235, 3.785, 18.255], [7.824, 9.346, 19.599], [5.41, 0.687, 22.904], [9.856, 2.248, 13.95], [2.75, 5.925, 21.8], [2.708, 9.414, 19.731], [1.304, 9.427, 23.318], [4.536, 0.565, 18.261], [4.113, 5.928, 23.282], [7.848, 5.806, 19.753], [1.305, 5.924, 23.319], [0.311, 0.601, 14.106], [6.558, 5.94, 23.332], [1.308, 2.426, 23.318], [2.74, 5.933, 19.689], [4.163, 4.184, 21.316], [0.161, 7.677, 22.895], [4.159, 0.682, 21.319], [0.16, 4.177, 22.894], [1.548, 3.003, 16.762], [2.627, 4.425, 17.72], [4.116, 2.436, 23.273], [5.677, 2.924, 18.766], [8.906, 4.148, 19.06], [3.996, 5.715, 13.128], [4.257, 7.622, 17.08], [2.845, 0.769, 19.024], [3.248, 3.017, 15.632], [3.718, 7.728, 19.033], [9.406, 0.691, 21.307], [4.938, 4.746, 16.986], [9.41, 7.686, 21.311], [4.163, 7.676, 21.322], [9.363, 9.44, 23.265], [5.409, 4.187, 22.906], [7.996, 5.94, 21.8], [5.462, 8.874, 19.189], [6.881, 7.688, 21.514], [6.559, 2.438, 23.326], [6.555, 9.438, 23.324], [7.178, 6.94, 17.043], [6.233, 0.263, 19.278], [1.586, 1.125, 17.486], [1.632, 0.677, 21.503], [9.364, 5.935, 23.273], [8.203, 2.431, 19.752], [7.994, 2.441, 21.796], [2.749, 9.428, 21.801], [2.981, 2.621, 19.677], [1.194, 5.781, 18.194], [3.741, 6.799, 14.762], [9.407, 4.189, 21.31], [1.636, 7.676, 21.51], [6.88, 4.194, 21.516], [1.632, 4.176, 21.505], [5.244, 6.208, 19.201], [9.366, 2.437, 23.267], [5.412, 7.684, 22.909], [2.748, 2.428, 21.796], [4.901, 6.873, 11.94], [1.857, 3.056, 11.936], [0.0, 8.495, 19.384], [7.198, 1.016, 17.726], [5.846, 2.512, 16.09], [6.078, 8.292, 12.484], [3.213, 3.499, 9.262], [0.328, 9.997, 16.897], [9.512, 0.661, 18.968], [8.113, 7.476, 12.375], [8.041, 9.464, 14.932], [2.388, 7.538, 15.99], [6.472, 6.966, 14.152]]}, "run_times": ["melt and quench of 2 cells with the learned potential PET-MAD, 64 runs (157 atoms): 2,581 to 6,597 s each on 4 vCPUs (AMD EPYC, Intel Xeon).", "r²SCAN relaxation, 125 runs (157 atoms): 120 to 1,118 s each on 16 vCPUs (AMD EPYC, Intel Xeon).", "HSE06 single point, 4 runs (157 atoms): 373 to 488 s each on 16 vCPUs (AMD EPYC)."]}